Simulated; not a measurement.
{"formula": "Mg2Pb", "space_group": "Pnma", "property": "band gap", "method": {"name": "HSE06, without phonons or spin–orbit coupling", "program": "dft", "known_error": "In our tests HSE06 closed several narrow gaps, of up to 0.3 eV, and an optical one of 0.75 eV. A zero can also be false where the real crystal has a lower symmetry."}, "notes": ["The remaining notes are on the crystal's structure and ground state.", "A real form can lie above another if it is made at high pressure or temperature. DFT can also misrank two forms, as r²SCAN puts rutile above anatase, and hcp Co above bcc."], "values": {"band_gap_eV": 0.0, "band_gap_with_spin_orbit_eV": null}, "structure": {"cell": {"a": 7.619, "b": 4.51, "c": 8.636}, "sites": [["Mg", "4c", 0.0419, 0.25, 0.1691], ["Mg", "4c", 0.1326, 0.25, 0.5541], ["Pb", "4c", 0.2459, 0.25, 0.868]], "relaxed_in": "r²SCAN", "starting_structure": "a calculated one from the Materials Project"}, "ground_state": {"method": "r²SCAN", "program": "dft", "energy_above_hull_meV_per_atom": 65, "band_gap_eV": 0.0, "band_gap_with_spin_orbit_eV": 0.0, "magnetic_order": "none"}, "notes_on_the_results": {"notes": ["HSE06 with spin–orbit coupling wasn't run, since so plain a metal would have no gap with it either.", "The remaining notes are on the crystal's structure and ground state.", "The crystal lies 65 meV per atom above another structure of this formula, a measured one (COD 8101623) in space group Fm-3m."]}, "run_times": {"this_property": ["HSE06 single point with band energies (12 atoms, 54 k-points, bands at 11 k-points): 28 s on 16 vCPUs (AMD EPYC)."]}}